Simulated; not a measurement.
{"formula": "Cu3Ag", "space_group": "C2/c", "property": "relaxed structure and formation energy", "method": {"name": "r²SCAN", "program": "dft", "known_error": "On alloys and other crystals with few anions or none in our tests, it missed measured formation enthalpies by 0.05 eV per atom and volumes by 1.5% on average. Its competing phases and elements may have used any of our builds. Put on one zero, their energies agreed within 0.13 meV per atom in nine of ten, but about one magnetic run in fifty ended in another state."}, "notes": ["A learned potential took the relaxation's first steps, and DFT finished it. No distortion of lower symmetry was looked for, except any that an order of spins or orbitals brings, so the crystal may be unstable against one.", "The hull is built from a list of measured and predicted phases of these elements, in the same method. Most of those were relaxed by a learned potential and then loosely by DFT, which in a few left the potential's cell as it was.", "In our tests the cohesive energies of 22 transition metals missed by 0.4 eV per atom on average, and a compound carries its elements' errors in proportion.", "The states at the Fermi level are averaged over about 0.1 eV.", "A label such as Cu1 counts that element's sites, in the structure's order.", "The formation energy is relative to fcc Cu and fcc Ag."], "values": {"formation_energy_eV_per_atom": 0.101, "energy_above_hull_meV_per_atom": 101, "cohesive_energy_eV_per_atom": 3.54, "band_gap_eV": 0.0, "states_at_fermi_level_per_eV_per_atom": 0.28, "unenhanced_sommerfeld_coefficient_mJ_per_K2_per_mol_of_atoms": 0.67, "density_g_per_cm3": 9.55, "volume_Å3_per_atom": 12.98, "magnetic_order": "none", "dimensions_of_bonding": 3, "is_polar": false, "nearest_neighbours_Å": {"Cu–Cu": 2.49, "Cu–Ag": 2.6}, "neighbours": {"Cu1": "9 Cu at 2.49 to 2.69 Å and 3 Ag (2 at 2.66 and 1 at 2.81 Å) [cuboctahedron]", "Cu2": "9 Cu at 2.59 to 2.67 Å and 3 Ag (2 at 2.60 and 1 at 2.61 Å) [cuboctahedron]", "Cu3": "8 Cu at 2.49 to 2.69 Å and 4 Ag (2 at 2.63 and 2 at 2.69 Å) [cuboctahedron]", "Ag": "10 Cu at 2.60 to 2.81 Å and 2 Ag at 2.69 Å [cuboctahedron]"}, "lowest_mixture_of_other_formulas": [{"formula": "Cu", "share_of_atoms": 0.75}, {"formula": "Ag", "share_of_atoms": 0.25}], "energy_above_that_mixture_meV_per_atom": 101}, "structure": {"cell": {"a": 5.268, "b": 10.553, "c": 4.584, "beta": 125.46}, "sites": [["Cu", "4e", 0, 0.0515, 0.25], ["Cu", "4e", 0, 0.5651, 0.25], ["Cu", "4e", 0, 0.816, 0.25], ["Ag", "4e", 0, 0.318, 0.25]], "relaxed_in": "r²SCAN", "before_relaxation": {"source": "a calculated one from the Open Quantum Materials Database", "space_group": "C2/c", "cell": {"a": 5.337, "b": 10.699, "c": 4.606, "beta": 125.39}, "sites": [["Cu", "4e", 0, 0.0528, 0.25], ["Cu", "4e", 0, 0.5641, 0.25], ["Cu", "4e", 0, 0.8168, 0.25], ["Ag", "4e", 0, 0.3174, 0.25]]}}, "notes_on_the_results": {"notes": ["Another structure of this formula, one from OQMD in space group P4/nmm, lies 43 meV per atom below the crystal. That structure has a formation energy of 0.058 eV per atom and 12.9 Å³ per atom, and is listed with 8 atoms in its primitive cell. On its own mesh of k-points, that structure's gap is zero in r²SCAN.", "No lower state came from starting with parallel spins."]}, "run_times": {"relaxation_and_ground_state": ["The learned potential PET-MAD, first guess at the structure, which DFT may not use (8 atoms): 12 s on 4 vCPUs (AMD EPYC).", "r²SCAN single point, 4 runs (8 atoms): from 11 s (320 k-points, light settings) to 21 s (320 k-points, spin-polarised, light settings) on 4 vCPUs (Intel Xeon), summing to 64 s.", "r²SCAN single point (8 atoms, 960 k-points): 13 s on 16 vCPUs (Intel Xeon).", "r²SCAN relaxation, 2 runs (8 atoms): 6 s (384 k-points, 7 steps) and 39 s (960 k-points, 6 steps) on 16 vCPUs.", "r²SCAN single point with band energies (8 atoms, 432 k-points, bands at 572 k-points): 34 s on 16 vCPUs (Intel Xeon).", "Together these used 30 vCPU-minutes."]}}